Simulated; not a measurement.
{"formula": "NH4NaPO3F·H2O", "space_group": "Pc", "property": "Seebeck coefficient against doping and temperature", "of": {"carriers": "holes"}, "method": {"name": "Boltzmann equation at a constant relaxation time, on r²SCAN's bands with spin–orbit coupling and without rVV10", "program": "The DFT code and BoltzTraP2 26.3.1", "known_error": "In our only tests with gaps over 1 eV in r²SCAN, on three oxides and TiCoSb, whose gaps reach 2.2 eV, it fell short of all 14 measured coefficients, typically by a third. Our checks add no k-points between the lines that a note describes, so a value can occasionally be off by several times what they show, above all where many bands cross near an edge, as in a supercell."}, "notes": ["Each mass is that of one parabolic band with as many holes and the same conductivity or Seebeck coefficient.", "The values without an axis are for grains of all orientations side by side. In so low a symmetry the axes are the conductivity's principal ones, which are found anew at each doping and temperature.", "While one sign of carrier conducts, the coefficient depends on how the relaxation time changes with energy, and not on its length. The second set of values has scattering in proportion to the density of states, which in doped crystals missed measurements by more, nearly always falling short, and sometimes had the wrong sign.", "Doping only moves the Fermi level in the static crystal's bands, which is crude at 10²¹ per cm³. Phonon drag and polarons are left out, and whether the crystal can be so doped or so heated isn't calculated.", "The remaining notes are on the crystal's structure and ground state.", "The gap in r²SCAN+rVV10 is typically 20 to 30% too narrow, by our tests."], "caution": "Some of these results are doubtful; see the notes after them.", "values": {"net_doping_per_cm3": [1e+18, 1e+19, 1e+20, 1e+21], "seebeck_coefficient_microvolt_per_K": {"300 K": [786, 588, 390, 190], "600 K": [815, 616, 417, 215], "900 K": [824, 625, 426, 223]}, "seebeck_coefficient_with_scattering_by_density_of_states_microvolt_per_K": {"300 K": [748, 549, 351, 157], "600 K": [798, 600, 401, 200], "900 K": [814, 615, 416, 214]}, "seebeck_coefficient_by_axis_microvolt_per_K": {"best conducting": {"300 K": [786, 588, 389, 189], "600 K": [812, 614, 415, 212], "900 K": [820, 622, 423, 220]}, "second": {"300 K": [755, 557, 358, 156], "600 K": [843, 644, 446, 243], "900 K": [843, 644, 445, 242]}, "third": {"300 K": [833, 634, 436, 239], "600 K": [791, 593, 394, 191], "900 K": [808, 609, 411, 208]}}, "conductivity_over_relaxation_time_1e18_per_ohm_m_s": {"300 K": [0.0011, 0.011, 0.11, 1.0], "600 K": [0.00058, 0.0057, 0.057, 0.53], "900 K": [0.00038, 0.0038, 0.038, 0.35]}, "conductivity_over_relaxation_time_by_axis_1e18_per_ohm_m_s": {"best conducting": {"300 K": [0.0021, 0.021, 0.21, 1.9], "600 K": [0.0011, 0.011, 0.11, 0.98], "900 K": [0.0007, 0.007, 0.07, 0.65]}, "second": {"300 K": [0.00074, 0.0073, 0.072, 0.6], "600 K": [0.00035, 0.0035, 0.035, 0.34], "900 K": [0.00026, 0.0026, 0.026, 0.25]}, "third": {"300 K": [0.00051, 0.0051, 0.051, 0.49], "600 K": [0.0003, 0.003, 0.03, 0.26], "900 K": [0.00018, 0.0018, 0.018, 0.16]}}, "fermi_level_below_the_valence_band_top_eV": {"300 K": [-0.19, -0.13, -0.07, -0.01], "600 K": [-0.43, -0.31, -0.19, -0.07], "900 K": [-0.68, -0.5, -0.32, -0.14]}, "conductivity_mass_in_electron_masses": {"300 K": [25, 25, 25, 28], "600 K": [49, 49, 49, 53], "900 K": [74, 74, 75, 80]}, "seebeck_mass_in_electron_masses": {"300 K": [9.7, 9.7, 9.6, 8.8], "600 K": [6.0, 6.0, 6.0, 5.5], "900 K": [4.3, 4.3, 4.3, 3.9]}, "highest_power_factor_over_relaxation_time_1e10_W_per_m_K2_s": {"300 K": 3.6, "600 K": 2.4, "900 K": 1.8}, "doping_at_that_power_factor_per_cm3": {"300 K": 1e+21, "600 K": 1e+21, "900 K": 1e+21}, "seebeck_coefficient_at_that_power_factor_microvolt_per_K": {"300 K": 194, "600 K": 215, "900 K": 223}, "gap_of_these_bands_eV": 5.72}, "structure": {"cell": {"a": 4.842, "b": 8.878, "c": 7.623, "beta": 128.04}, "sites": [["Na", "2a", 0, 0.0394, 0], ["P", "2a", 0.3959, 0.2195, 0.5108], ["O", "2a", 0.067, 0.1735, 0.2853], ["O", "2a", 0.3378, 0.2222, 0.9889], ["O", "2a", 0.4387, 0.3883, 0.5517], ["O", "2a", 0.471, 0.128, 0.7024], ["N", "2a", 0.8935, 0.4476, 0.0109], ["H", "2a", -0.0213, 0.3527, 0.1092], ["H", "2a", 0.1039, 0.494, 0.5415], ["H", "2a", 0.3513, 0.1976, 0.8692], ["H", "2a", 0.5797, 0.2092, 0.1217], ["H", "2a", 0.7329, 0.4155, 0.8447], ["H", "2a", 0.7461, 0.4863, 0.5376], ["F", "2a", 0.7088, 0.1771, 0.5]], "relaxed_in": "r²SCAN+rVV10", "starting_structure": "a measured one from the Crystallography Open Database"}, "ground_state": {"method": "r²SCAN+rVV10", "program": "dft", "energy_above_hull_meV_per_atom": 18, "magnetic_order": "none"}, "notes_on_the_results": {"notes": ["The holes are so heavy that they may hop rather than move in bands, which the calculation assumes.", "The bands have a gap of 5.72 eV, against a gap of 5.72 eV without spin–orbit coupling.", "Within 0.3 eV of their top, the valence bands have maxima at Γ (one valley) and at the zone-boundary point k = (0.5, 0, −0.5) (one valley, 0.06 eV lower). Here k is in the reciprocal axes of the conventional cell. Valleys with a barrier of under 15 meV between them count as one. Where two bands cross, the interpolation can make the crossing look like a valley.", "The sums count the calculated bands' states within 1.2 eV of the band edges, with BoltzTraP2's limit on the Fermi function's argument (fd._FD_XMAX) set to 60. For the second set, our script finds the mean squared velocity at each energy in bins of 0.005 meV, on up to eight randomly shifted k-meshes.", "BoltzTraP2 interpolated the bands from 431 k-points that symmetry leaves distinct, and misses further points near the edges by about 1 meV. The crystal's lattice planes lie up to 8.9 Å apart, so each k-point near a band edge was put on a line of 12 across the zone, at right angles to those planes. As a check, the sums were repeated with lines of half as many, and with a Fourier series that is smoother from one line to the next, each time with other random shifts. That changes the given tables of Seebeck coefficients and conductivities by 1% or less, with a coefficient's size taken as at least 86 μV/K and at most 500.", "The highest power factor is sought among the dopings of 10¹⁷ to 10²¹ per cm³ that give the coefficient the carriers' own sign, and leave the Fermi level within 0.5 eV of the gap. At 600 and 900 K it is still rising at one of those limits."]}, "run_times": {"this_property": ["r²SCAN single point (28 atoms, 36 k-points): 12 s on 4 vCPUs (AMD EPYC).", "r²SCAN single point (28 atoms, 144 k-points): 10 s on 16 vCPUs (AMD EPYC).", "r²SCAN single point with band energies (28 atoms, 36 k-points, bands at 108 k-points): 20 s on 16 vCPUs (AMD EPYC).", "r²SCAN single point with band energies (28 atoms, 36 k-points, bands at 5 k-points): 16 s on 4 vCPUs (AMD EPYC).", "r²SCAN+SOC single point with band energies, 3 runs (28 atoms, 36 k-points): from 25 s (bands at 40 k-points) to 35 s (bands at 70 k-points) on 16 vCPUs (AMD EPYC), summing to 91 s.", "r²SCAN+SOC single point with band energies, 2 runs (28 atoms, 36 k-points): 2.4 min (bands at 149 k-points) and 5.3 min (bands at 150 k-points) on 16 vCPUs (Intel Xeon).", "BoltzTraP2, band interpolation and Boltzmann transport, 3 runs (28 atoms, 20 bands): from 41 s to 51 s (both of those: 431 irreducible k-points) on 4 vCPUs (AMD EPYC), summing to 2.2 min.", "BoltzTraP2, band interpolation and search for valleys (28 atoms, 20 bands, 138 irreducible k-points): 3 s on 4 vCPUs (AMD EPYC).", "Together these used 2.8 vCPU-hours."]}}